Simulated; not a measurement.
{"series": "Cr on Ga in β-Ga₂O₃", "what_changes": "the dopant's concentration, and with it the shape of its ordered array", "about": "These values are gathered from the members' own records, and the series may have further members that aren't given here. A pair of members is compared in the methods that have both. The methods disagree on it if two put it in opposite orders, each by more than any stated margin, and it's otherwise too close to tell if one is within that margin. Signs are counted likewise. A percentage is null where the mean size is within the margin. Agreement between methods doesn't show that they're right.", "quantities": [{"quantity": "free electrons for each dopant, with holes negative", "methods_and_checks": ["Plane-wave PAW calculations in VASP 6.6.1 (our patched build) of ordered supercells with the undoped lattice, on r²SCAN's structures (with rVV10 in a layered host), with no spin–orbit coupling. Our own script unfolds their bands onto the host's."], "members": [{"member": "1.67% of the Ga sites (6.3×10²⁰ cm⁻³)", "note": "It takes the site Ga 4i, beside 6 O. In r²SCAN, TASK and LAK it has a moment. In r²SCAN, TASK and LAK other states lie between the host's edges, so the cell's own gap is narrower.", "r²SCAN": 0.0, "TASK": 0.0, "LAK": 0.0}, {"member": "4.17% of the Ga sites (1.6×10²¹ cm⁻³)", "note": "It takes the site Ga 4i, beside 6 O. In HSE06, r²SCAN, TASK and LAK it has a moment. In HSE06, r²SCAN, TASK and LAK other states lie between the host's edges, so the cell's own gap is narrower.", "HSE06": 0.0, "r²SCAN": 0.0, "TASK": 0.0, "LAK": 0.0}, {"member": "8.33% of the Ga sites (3.2×10²¹ cm⁻³)", "note": "It takes the site Ga 4i, beside 6 O. In HSE06, r²SCAN, TASK and LAK it has a moment. In HSE06, r²SCAN, TASK and LAK other states lie between the host's edges, so the cell's own gap is narrower.", "HSE06": 0.0, "r²SCAN": 0.0, "TASK": 0.0, "LAK": 0.0}], "agreement": {"margin": 0.15, "all methods": {"on_each_member's_sign": {"agree": 0, "disagree": 0, "too_close_to_tell": 3}, "on_each_pair's_order": {"agree": 0, "disagree": 0, "too_close_to_tell": 3}}, "TASK against r²SCAN": {"on_each_member's_sign": {"agree": 0, "disagree": 0, "too_close_to_tell": 3}, "on_each_pair's_order": {"agree": 0, "disagree": 0, "too_close_to_tell": 3}, "mean_difference": 0.0, "mean_absolute_difference_as_percent_of_the_mean_size": null, "mean_absolute_difference_in_changes_between_members_as_percent_of_their_mean_size": null}, "LAK against r²SCAN": {"on_each_member's_sign": {"agree": 0, "disagree": 0, "too_close_to_tell": 3}, "on_each_pair's_order": {"agree": 0, "disagree": 0, "too_close_to_tell": 3}, "mean_difference": 0.0, "mean_absolute_difference_as_percent_of_the_mean_size": null, "mean_absolute_difference_in_changes_between_members_as_percent_of_their_mean_size": null}, "HSE06 against r²SCAN": {"on_each_member's_sign": {"agree": 0, "disagree": 0, "too_close_to_tell": 2}, "on_each_pair's_order": {"agree": 0, "disagree": 0, "too_close_to_tell": 1}, "mean_difference": 0.0, "mean_absolute_difference_as_percent_of_the_mean_size": null, "mean_absolute_difference_in_changes_between_members_as_percent_of_their_mean_size": null}}}, {"quantity": "the gap between the cell's own filled and empty bands, at the undoped lattice, in eV", "methods_and_checks": ["Plane-wave PAW calculations in VASP 6.6.1 (our patched build) of ordered supercells with the undoped lattice, on r²SCAN's structures (with rVV10 in a layered host), with no spin–orbit coupling. Our own script unfolds their bands onto the host's. It's over the k-points that were run, and counts the dopant's own bands. It's negative where they overlap, and isn't given where the carriers are clearly free or a band is partly filled. "], "members": [{"member": "1.67% of the Ga sites (6.3×10²⁰ cm⁻³)", "note": "It takes the site Ga 4i, beside 6 O. In r²SCAN, TASK and LAK it has a moment. In r²SCAN, TASK and LAK other states lie between the host's edges, so the cell's own gap is narrower.", "r²SCAN": 1.875, "TASK": 2.839, "LAK": 2.308}, {"member": "4.17% of the Ga sites (1.6×10²¹ cm⁻³)", "note": "It takes the site Ga 4i, beside 6 O. In HSE06, r²SCAN, TASK and LAK it has a moment. In HSE06, r²SCAN, TASK and LAK other states lie between the host's edges, so the cell's own gap is narrower.", "HSE06": 3.652, "r²SCAN": 1.919, "TASK": 2.876, "LAK": 2.352}, {"member": "8.33% of the Ga sites (3.2×10²¹ cm⁻³)", "note": "It takes the site Ga 4i, beside 6 O. In HSE06, r²SCAN, TASK and LAK it has a moment. In HSE06, r²SCAN, TASK and LAK other states lie between the host's edges, so the cell's own gap is narrower.", "HSE06": 3.686, "r²SCAN": 1.989, "TASK": 2.956, "LAK": 2.416}], "agreement": {"margin": 0.01, "all methods": {"on_each_member's_sign": {"agree": 3, "disagree": 0}, "on_each_pair's_order": {"agree": 3, "disagree": 0}}, "TASK against r²SCAN": {"on_each_member's_sign": {"agree": 3, "disagree": 0}, "on_each_pair's_order": {"agree": 3, "disagree": 0}, "mean_difference": 0.963, "mean_absolute_difference_as_percent_of_the_mean_size": 49.9, "mean_absolute_difference_in_changes_between_members_as_percent_of_their_mean_size": 8.8}, "LAK against r²SCAN": {"on_each_member's_sign": {"agree": 3, "disagree": 0}, "on_each_pair's_order": {"agree": 3, "disagree": 0}, "mean_difference": 0.431, "mean_absolute_difference_as_percent_of_the_mean_size": 22.4, "mean_absolute_difference_in_changes_between_members_as_percent_of_their_mean_size": 5.3}, "HSE06 against r²SCAN": {"on_each_member's_sign": {"agree": 2, "disagree": 0}, "on_each_pair's_order": {"agree": 1, "disagree": 0}, "mean_difference": 1.71, "mean_absolute_difference_as_percent_of_the_mean_size": 87.8, "mean_absolute_difference_in_changes_between_members_as_percent_of_their_mean_size": 51.4}}}, {"quantity": "the change in the gap between the host's band edges, at the undoped lattice, in eV", "methods_and_checks": ["Plane-wave PAW calculations in VASP 6.6.1 (our patched build) of ordered supercells with the undoped lattice, on r²SCAN's structures (with rVV10 in a layered host), with no spin–orbit coupling. Our own script unfolds their bands onto the host's. None of these functionals has the carriers' dynamical screening, which narrows a real doped crystal's gap, and only the hybrid has part of their exchange. The gap's narrowing by carriers missed our check: for Si in β-Ga₂O₃ and Zn in GaAs, HSE06 gave only about 12% of that inferred from measurements, and the meta-GGAs about 5%. For 11 isovalent dopants in tetrahedral hosts and In₂O₃, HSE06's change of gap, with the lattice free, always had the measured sign, and a median error of 0.02 eV, or 18% (15 to 34% in the meta-GGAs). It missed our check on the differences between one host's dopants. The array's shape matters. For 147 dopants in two shapes of cell, scaled to one concentration, r²SCAN's change of gap differed by a median of 0.012 eV (28% of it), and for one in ten by over 0.04 eV, or more than its own size. The edges are the host's own, at a point 0.70 Å⁻¹ from Γ and at Γ, and each is the mean of any states that the dopant splits, at one k-point of the cell. Its own states, a split-off one or another valley may lie further into the gap."], "members": [{"member": "1.67% of the Ga sites (6.3×10²⁰ cm⁻³)", "note": "It takes the site Ga 4i, beside 6 O. In r²SCAN, TASK and LAK it has a moment. In r²SCAN, TASK and LAK other states lie between the host's edges, so the cell's own gap is narrower.", "r²SCAN": 0.047, "TASK": 0.045, "LAK": 0.046}, {"member": "4.17% of the Ga sites (1.6×10²¹ cm⁻³)", "note": "It takes the site Ga 4i, beside 6 O. In HSE06, r²SCAN, TASK and LAK it has a moment. In HSE06, r²SCAN, TASK and LAK other states lie between the host's edges, so the cell's own gap is narrower.", "HSE06": 0.117, "r²SCAN": 0.118, "TASK": 0.116, "LAK": 0.115}, {"member": "8.33% of the Ga sites (3.2×10²¹ cm⁻³)", "note": "It takes the site Ga 4i, beside 6 O. In HSE06, r²SCAN, TASK and LAK it has a moment. In HSE06, r²SCAN, TASK and LAK other states lie between the host's edges, so the cell's own gap is narrower.", "HSE06": 0.239, "r²SCAN": 0.237, "TASK": 0.236, "LAK": 0.232}], "agreement": {"margin": 0.01, "all methods": {"on_each_member's_sign": {"agree": 3, "disagree": 0}, "on_each_pair's_order": {"agree": 3, "disagree": 0}}, "TASK against r²SCAN": {"on_each_member's_sign": {"agree": 3, "disagree": 0}, "on_each_pair's_order": {"agree": 3, "disagree": 0}, "mean_difference": -0.00167, "mean_absolute_difference_as_percent_of_the_mean_size": 1.2, "mean_absolute_difference_in_changes_between_members_as_percent_of_their_mean_size": 0.5}, "LAK against r²SCAN": {"on_each_member's_sign": {"agree": 3, "disagree": 0}, "on_each_pair's_order": {"agree": 3, "disagree": 0}, "mean_difference": -0.003, "mean_absolute_difference_as_percent_of_the_mean_size": 2.2, "mean_absolute_difference_in_changes_between_members_as_percent_of_their_mean_size": 2.1}, "HSE06 against r²SCAN": {"on_each_member's_sign": {"agree": 2, "disagree": 0}, "on_each_pair's_order": {"agree": 1, "disagree": 0}, "mean_difference": 0.0005, "mean_absolute_difference_as_percent_of_the_mean_size": 0.8, "mean_absolute_difference_in_changes_between_members_as_percent_of_their_mean_size": 2.5}}}, {"quantity": "the change in the gap once the lattice is free, in eV", "methods_and_checks": ["Plane-wave PAW calculations in VASP 6.6.1 (our patched build) of ordered supercells with the undoped lattice, on r²SCAN's structures (with rVV10 in a layered host), with no spin–orbit coupling. Our own script unfolds their bands onto the host's. None of these functionals has the carriers' dynamical screening, which narrows a real doped crystal's gap, and only the hybrid has part of their exchange. The gap's narrowing by carriers missed our check: for Si in β-Ga₂O₃ and Zn in GaAs, HSE06 gave only about 12% of that inferred from measurements, and the meta-GGAs about 5%. For 11 isovalent dopants in tetrahedral hosts and In₂O₃, HSE06's change of gap, with the lattice free, always had the measured sign, and a median error of 0.02 eV, or 18% (15 to 34% in the meta-GGAs). It missed our check on the differences between one host's dopants. The array's shape matters. For 147 dopants in two shapes of cell, scaled to one concentration, r²SCAN's change of gap differed by a median of 0.012 eV (28% of it), and for one in ten by over 0.04 eV, or more than its own size. The edges are the host's own, at a point 0.70 Å⁻¹ from Γ and at Γ, and each is the mean of any states that the dopant splits, at one k-point of the cell. Its own states, a split-off one or another valley may lie further into the gap. To that is added the undoped host's change of gap, in r²SCAN, under the strain that would free the doped cell."], "members": [{"member": "1.67% of the Ga sites (6.3×10²⁰ cm⁻³)", "note": "It takes the site Ga 4i, beside 6 O. In r²SCAN, TASK and LAK it has a moment. In r²SCAN, TASK and LAK other states lie between the host's edges, so the cell's own gap is narrower.", "r²SCAN": 0.046, "TASK": 0.044, "LAK": 0.045}, {"member": "4.17% of the Ga sites (1.6×10²¹ cm⁻³)", "note": "It takes the site Ga 4i, beside 6 O. In HSE06, r²SCAN, TASK and LAK it has a moment. In HSE06, r²SCAN, TASK and LAK other states lie between the host's edges, so the cell's own gap is narrower.", "HSE06": 0.115, "r²SCAN": 0.115, "TASK": 0.114, "LAK": 0.112}, {"member": "8.33% of the Ga sites (3.2×10²¹ cm⁻³)", "note": "It takes the site Ga 4i, beside 6 O. In HSE06, r²SCAN, TASK and LAK it has a moment. In HSE06, r²SCAN, TASK and LAK other states lie between the host's edges, so the cell's own gap is narrower.", "HSE06": 0.234, "r²SCAN": 0.232, "TASK": 0.23, "LAK": 0.227}], "agreement": {"margin": 0.01, "all methods": {"on_each_member's_sign": {"agree": 3, "disagree": 0}, "on_each_pair's_order": {"agree": 3, "disagree": 0}}, "TASK against r²SCAN": {"on_each_member's_sign": {"agree": 3, "disagree": 0}, "on_each_pair's_order": {"agree": 3, "disagree": 0}, "mean_difference": -0.00167, "mean_absolute_difference_as_percent_of_the_mean_size": 1.3, "mean_absolute_difference_in_changes_between_members_as_percent_of_their_mean_size": 0.5}, "LAK against r²SCAN": {"on_each_member's_sign": {"agree": 3, "disagree": 0}, "on_each_pair's_order": {"agree": 3, "disagree": 0}, "mean_difference": -0.003, "mean_absolute_difference_as_percent_of_the_mean_size": 2.3, "mean_absolute_difference_in_changes_between_members_as_percent_of_their_mean_size": 2.2}, "HSE06 against r²SCAN": {"on_each_member's_sign": {"agree": 2, "disagree": 0}, "on_each_pair's_order": {"agree": 1, "disagree": 0}, "mean_difference": 0.001, "mean_absolute_difference_as_percent_of_the_mean_size": 0.6, "mean_absolute_difference_in_changes_between_members_as_percent_of_their_mean_size": 1.7}}}, {"quantity": "the lattice's mean linear strain over the dopants' density, in Å³", "methods_and_checks": ["r²SCAN in VASP 6.6.1 (our patched build): the stress of an ordered supercell, relaxed at the undoped lattice, over the host's stiffness. Against measured lattices, for 17 dopants in Si, Ge, diamond, GaAs, GaSb and two oxides, the median error in the strain over the dopants' density was 0.25 Å³, or 9%, with every sign right, which passed our check. In those oxides, Nb's in SrTiO₃ was 1% too large, and Sn's in In₂O₃ 37% too small. It has no layered host."], "members": [{"member": "1.67% of the Ga sites (6.3×10²⁰ cm⁻³)", "note": "It takes the site Ga 4i, beside 6 O. In r²SCAN, TASK and LAK it has a moment. In r²SCAN, TASK and LAK other states lie between the host's edges, so the cell's own gap is narrower.", "r²SCAN": 0.08}, {"member": "4.17% of the Ga sites (1.6×10²¹ cm⁻³)", "note": "It takes the site Ga 4i, beside 6 O. In HSE06, r²SCAN, TASK and LAK it has a moment. In HSE06, r²SCAN, TASK and LAK other states lie between the host's edges, so the cell's own gap is narrower.", "r²SCAN": 0.08}, {"member": "8.33% of the Ga sites (3.2×10²¹ cm⁻³)", "note": "It takes the site Ga 4i, beside 6 O. In HSE06, r²SCAN, TASK and LAK it has a moment. In HSE06, r²SCAN, TASK and LAK other states lie between the host's edges, so the cell's own gap is narrower.", "r²SCAN": 0.08}]}]}